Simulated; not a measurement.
{"formula": "Cs3NaPu2O9", "space_group": "P-3m1", "property": "refractive index and optical absorption", "method": {"name": "r²SCAN by independent particles, moved to HSE06's gap, without excitons, local fields, phonons or spin–orbit coupling", "program": "dft", "known_error": "We have no test on magnets, and in our tests on 54 other crystals with direct gaps over 1.2 eV, it missed the refractive index measured below the gap by 3% on average."}, "notes": ["In a magnet one shift for all transitions is crude, and those within an ion's own shell, which colour many such crystals, are missing. With Pu, spin–orbit coupling could lower the edge by anything from almost nothing to about 1.2 eV, and no value from this spectrum is corrected for that. If p, d or f levels of Pu form a band edge, spin–orbit coupling mixes them, which can brighten a weak or forbidden transition, though not one that parity forbids, and can shrink the spread between polarisations. r²SCAN misplaces the f levels of Pu, so the transitions from or to them are unreliable.", "Spin–orbit coupling, which is left out, splits a partly filled f shell, and may change the gap and this spectrum markedly.", "The onsets share the error of HSE06's gap. We have no test on such magnets, and in our tests on four magnetic dioxides of actinides HSE06 missed the measured gap by 0.3 eV on average.", "The remaining notes are on the crystal's structure and ground state.", "A partly filled 5f shell has several states in r²SCAN, and a calculation can end in one that is up to 0.1 eV per atom above the lowest, with another gap and another ranking of the magnetic orders.", "r²SCAN puts the filled 5f levels of plutonium too high and the empty ones too low, so the real gap may be much wider than r²SCAN's, as it was by 1.5 to 2 eV in our tests of three dioxides.", "With spin–orbit coupling a gap in r²SCAN is usually too narrow, so it needn't be nearer the real one than the gap without.", "r²SCAN can choose the wrong magnetic order, or give one to a crystal that really has none."], "caution": "The crystal's structure or ground state is in some doubt; see the notes after the results.", "values": {"refractive_index_at_long_wavelengths": 2.2, "electronic_permittivity": 4.84, "refractive_index_at_589_nm": 2.38, "refractive_index_at_589_nm_by_polarisation": {"across c": 2.38, "along c": 2.37}, "birefringence_at_long_wavelengths": 0.008, "birefringence_at_589_nm": 0.009, "abbe_number": null, "onset_of_direct_absorption_at_1_per_μm_eV": 2.81, "onset_above_band_gap_eV": 0.09, "onset_of_direct_absorption_at_10_per_μm_eV": 3.07, "direct_absorption_at_589_nm_per_μm": 0, "efficiency_of_an_ideal_solar_cell_0.5_μm_thick_by_direct_absorption_percent": 7.1}, "structure": {"cell": {"a": 6.249, "c": 7.742}, "sites": [["Cs", "1a", 0, 0, 0], ["Cs", "2d", "1/3", "2/3", 0.3504], ["Na", "1b", 0, 0, 0.5], ["Pu", "2d", "1/3", "2/3", 0.8487], ["O", "3e", 0.5, 0, 0], ["O", "6i", 0.1895, 0.8105, 0.7044]], "relaxed_in": "r²SCAN", "starting_structure": "a calculated one from the Alexandria database"}, "ground_state": {"method": "r²SCAN", "program": "dft", "energy_above_hull_meV_per_atom": 53, "magnetic_order": "antiferromagnetic"}, "notes_on_the_results": {"notes": ["Every transition is moved up by 1.10 eV, which makes the least direct gap 2.72 eV, as in HSE06. That is also its band gap.", "The transition across r²SCAN's least direct gap, at A, is weak: its Kane energy 2|p|²/m is 0.02 eV, as a mean over polarisations (0.00 across c and 0.06 along c). Several states lie at each end, and the Kane energy is summed over those at one end. The first transition at that point whose mean Kane energy is 1 eV or more lies 0.37 eV higher.", "Some polarisation reaches 1 per μm at 2.74 eV, and at 2.90 eV all of them do, a spread of 0.16 eV. By axis, it is first reached at 2.90 eV across c and 2.74 eV along c.", "Up to 10 eV, the mean ε₂, smoothed by 0.1 eV, has peaks of 5.4 at 3.3 eV, 5.9 at 5.7 eV and 6.1 at 7.3 eV.", "The mean index rises by 0.2062 from 656 to 486 nm, for an Abbe number of 6.7, which doesn't count, since the crystal absorbs at or near those wavelengths.", "Sunlight (AM1.5G) offers 3.8 mA/cm² above the band gap of 2.72 eV, of which a film 500 nm thick on a mirror, with no reflection at its front, absorbs 3.2. With only the radiative loss of a perfect absorber with that gap, a film's efficiency would be 7.1%.", "The remaining notes are on the crystal's structure and ground state.", "The ground state's moments on plutonium are the spins alone, without the orbital moments that spin–orbit coupling brings. The real moments on plutonium, and their order, may be quite different, or they may vanish."]}, "run_times": {"this_property": ["HSE06 single point with band energies (15 atoms, 36 k-points, bands at 3 k-points, spin-polarised): 4.0 min on 16 vCPUs (Intel Xeon).", "PBEsol+U single point, 2 runs (15 atoms, 18 k-points, spin-polarised): 17 to 18 s each on 4 vCPUs (Intel Xeon).", "PBEsol+U search for the lowest filling of the orbitals (15 atoms, 18 k-points, spin-polarised, light settings): 14 s on 4 vCPUs (Intel Xeon).", "HSE06 single point (15 atoms, 36 k-points, spin-polarised): 1.9 min on 16 vCPUs (Intel Xeon).", "r²SCAN single point with independent-particle optics, 2 runs (15 atoms, 144 k-points, spin-polarised): 2.3 min (1 k-point for the optics, 48 empty bands) and 30 min (77 empty bands, k·p interpolation between the k-points) on 4 vCPUs (Intel Xeon).", "Together these used 3.8 vCPU-hours."]}}